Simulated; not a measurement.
{"formula": "NaZnAsO4·2H2O", "space_group": "P-1", "property": "band gap", "method": {"name": "HSE06, without phonons or spin–orbit coupling, but for the values that name the coupling", "program": "dft", "known_error": "In our tests on crystals other than halides to which it gave 4 to 6 eV, HSE06 missed 14 measured band gaps by 0.4 eV on average, nearly always too narrow, and 28 edges of absorption by as much, either way."}, "notes": ["HSE06's band edges were sought on its k-mesh, at points where the ground state's bands lie at or near their edges, and where its own levels pointed to a narrower gap. So a place that symmetry doesn't fix is usually taken from those bands, and is only rough.", "Coordinates of k are in the reciprocal axes of the conventional cell."], "structure": {"cell": {"a": 5.693, "b": 6.104, "c": 7.833, "alpha": 92.07, "beta": 92.41, "gamma": 91.27}, "sites": [["Na", "1a", 0, 0, 0], ["Na", "1e", 0.5, 0.5, 0], ["Zn", "2i", 0.1941, 0.2511, 0.6125], ["H", "2i", 0.0358, 0.4075, 0.1497], ["H", "2i", 0.2475, 0.2953, 0.2332], ["H", "2i", 0.3699, 0.89, 0.9696], ["H", "2i", 0.441, 0.8977, 0.1648], ["As", "2i", 0.3113, 0.7543, 0.6173], ["O", "2i", 0.1411, 0.7559, 0.4388], ["O", "2i", 0.1719, 0.322, 0.1203], ["O", "2i", 0.2541, 0.5347, 0.7393], ["O", "2i", 0.2706, 0.9855, 0.7445], ["O", "2i", 0.3357, 0.8252, 0.0777], ["O", "2i", 0.3992, 0.246, 0.4203]], "relaxed_in": "r²SCAN", "starting_structure": "a calculated one from the Materials Project"}, "values": {"band_gap_eV": 5.28, "gap_type": "indirect", "valence_top_at": "near k = (0.49, −0.25, 0.11)", "conduction_bottom_at": "Γ", "least_direct_gap_eV": 5.33, "least_direct_gap_at": "Γ", "band_gap_with_spin_orbit_eV": 5.28}, "ground_state": {"method": "r²SCAN", "program": "dft", "energy_above_hull_meV_per_atom": 28, "band_gap_eV": 3.96, "magnetic_order": "none"}, "notes_on_the_results": {"notes": ["Spin–orbit coupling doesn't change the gap in r²SCAN on this structure, and so is taken not to change HSE06's."]}, "run_times": {"this_property": ["HSE06 single point with band energies (26 atoms, 24 k-points, bands at 5 k-points): 25 s on 16 vCPUs (Intel Xeon).", "r²SCAN+SOC single point with band energies (26 atoms, 36 k-points, with a search for the band edges over many further k-points): 21 s on 16 vCPUs (Intel Xeon).", "Together these used 12 vCPU-minutes.", "Of these, the runs added for a study of the band edges with spin–orbit coupling (methods run: r²SCAN+SOC) used 5.6 vCPU-minutes.", "A calculation may also rest on runs that weren't added for it."]}}